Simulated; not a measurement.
{"formula": "HgGe2Br4", "space_group": "Cm", "property": "refractive index and optical absorption", "method": {"name": "r²SCAN+rVV10 by independent particles, moved to HSE06's gap, without excitons, local fields, phonons or spin–orbit coupling", "program": "dft", "known_error": "In our tests on 54 crystals with direct gaps over 1.2 eV, it missed the refractive index measured below the gap by 3% on average, while Abbe numbers were about a quarter too high, and absorption near the edge was often only half the measured."}, "notes": ["Local fields would lower the index and the absorption most for light polarised perpendicular to its layers. In our tests on four layered semiconductors, that index less the one within the layers was 0.2 to 0.6 too high, so a large birefringence may be half the real one, and a small one many times too small or of the wrong sign. If p, d or f levels of Hg form a band edge, spin–orbit coupling mixes them, which can shrink the spread between polarisations.", "The onsets share the error of HSE06's gap. In our tests on 31 oxides and halides of Zn, Cd, Ga, In, Ge, Sn or Sb, HSE06's gap was nearly always narrower than the measured one, by 0.55 eV on average.", "Coordinates of k are in the reciprocal axes of the conventional cell.", "The remaining notes are on the crystal's structure and ground state.", "The gap of a halide in r²SCAN+rVV10 is typically 25 to 35% too narrow, by our tests."], "caution": "Some of these results are doubtful; see the notes after them.", "structure": {"cell": {"a": 10.394, "b": 7.746, "c": 6.147, "beta": 115.89}, "sites": [["Hg", "2a", 0, 0, 0], ["Ge", "4b", 0.1107, 0.247, 0.8017], ["Br", "2a", 0.1863, 0, 0.5992], ["Br", "2a", 0.6913, 0, 0.5568], ["Br", "4b", 0.3364, 0.2474, 0.1663]], "relaxed_in": "r²SCAN+rVV10", "starting_structure": "a calculated one from the Alexandria database"}, "values": {"refractive_index_at_long_wavelengths": 2.47, "electronic_permittivity": 6.09, "refractive_index_at_589_nm": 2.83, "refractive_index_at_589_nm_by_polarisation": {"at 58° from c": 2.39, "at 32° from a": 2.75, "along b": 3.27}, "birefringence_at_long_wavelengths": 0.425, "birefringence_at_589_nm": 0.882, "abbe_number": null, "onset_of_direct_absorption_at_1_per_μm_eV": 2.4, "onset_above_band_gap_eV": 0.05, "onset_of_direct_absorption_at_10_per_μm_eV": 2.7, "direct_absorption_at_589_nm_per_μm": 0, "efficiency_of_an_ideal_solar_cell_0.5_μm_thick_by_direct_absorption_percent": 14.0}, "ground_state": {"method": "r²SCAN+rVV10", "program": "dft", "energy_above_hull_meV_per_atom": 107, "magnetic_order": "none"}, "notes_on_the_results": {"notes": ["Every transition is moved up by 0.35 eV, which makes the least direct gap 2.38 eV, as in HSE06. The band gap in HSE06 is 2.35 eV, and without phonons nothing is absorbed between the two.", "The transition across r²SCAN+rVV10's least direct gap, at the zone-boundary point k = (1, 0, 0), is allowed: its Kane energy 2|p|²/m is 1.91 eV, as a mean over polarisations.", "Some polarisation reaches 1 per μm at 2.38 eV, and at 2.70 eV all of them do, a spread of 0.31 eV. The first polarisation lies along b and the last at 54° from c, 90° apart.", "Up to 9 eV, the mean ε₂, smoothed by 0.1 eV, has peaks of 9.1 at 3.0 eV, 7.3 at 4.3 eV and 6.5 at 5.4 eV.", "The mean index rises by 0.5662 from 656 to 486 nm, for an Abbe number of 3.2, which doesn't count, since the crystal absorbs at or near those wavelengths.", "Sunlight (AM1.5G) offers 8.2 mA/cm² above the band gap of 2.35 eV, of which a film 500 nm thick on a mirror, with no reflection at its front, absorbs 7.4. With only the radiative loss of a perfect absorber with that gap, a film's efficiency would be 14.0%.", "Spin–orbit coupling, which is left out, narrows the least direct gap by 0.06 eV, and may move the onsets by as much.", "The remaining notes are on the crystal's structure and ground state.", "The crystal's relaxation moved far from the starting structure."]}, "run_times": {"this_property": ["HSE06 single point with band energies (7 atoms, 45 k-points, bands at 9 k-points): 21 s on 16 vCPUs (Intel Xeon).", "r²SCAN+rVV10 single point with independent-particle optics (7 atoms, 75 k-points, 78 bands, k·p interpolation between the k-points): 79 s on 4 vCPUs (Intel Xeon).", "r²SCAN+rVV10 single point with independent-particle optics (7 atoms, 75 k-points, 1 k-point for the optics, 15 empty bands): 55 s on 4 vCPUs (Intel Xeon).", "Together these used 15 vCPU-minutes."]}}